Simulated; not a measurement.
{"material": "amorphous W₅₀B₄₀Ta₁₀", "nominal_atomic_percent": {"B": 40.0, "Ta": 10.0, "W": 50.0}, "how_its_cells_were_made": "The learned potential PET-MAD-S 1.6 cooled 6 melts of about 100 atoms (starting temperature 4500 K) at 120 K/ps, with its pressure corrected to DFT's, to 45% of their starting temperature, and then to 300 K in a few ps. VASP, in r²SCAN at one k-point, without spin, then relaxed each glass's atoms and volume at 0 K. So fast a quench leaves more disorder than a real glass has, and the composition may really crystallise or unmix.", "cell": "Number 3 of 6. One cell's values scatter about the glass's.", "atoms_in_the_cell": {"B": 40, "Ta": 10, "W": 50}, "structure": {"method": "A learned potential's quench, relaxed in r²SCAN by VASP.", "cubic_cell_side_angstrom": 10.731, "positions_angstrom": {"B": [[0.15, 1.32, 2.63], [2.55, 4.1, 4.59], [7.65, 3.38, 10.09], [4.46, 0.99, 5.3], [4.3, 4.49, 0.73], [9.52, 8.52, 9.04], [4.07, 4.8, 8.65], [4.27, 7.25, 3.21], [5.95, 8.49, 10.51], [8.64, 2.28, 7.21], [5.92, 7.62, 7.1], [1.89, 1.54, 10.73], [7.3, 10.13, 1.96], [0.56, 4.83, 0.34], [3.28, 10.63, 5.95], [0.94, 3.11, 10.69], [8.2, 0.24, 3.3], [1.29, 8.92, 3.47], [8.66, 0.63, 8.11], [5.18, 3.33, 8.12], [6.96, 4.57, 4.36], [3.34, 9.66, 1.02], [9.77, 9.34, 0.75], [7.11, 5.84, 1.03], [1.36, 5.93, 1.54], [0.39, 1.68, 0.81], [2.46, 4.19, 8.58], [5.14, 0.65, 9.8], [8.99, 9.56, 2.31], [6.79, 9.87, 5.8], [0.98, 7.18, 6.49], [4.23, 6.91, 6.56], [4.78, 9.85, 10.64], [2.08, 0.16, 7.37], [5.74, 1.99, 2.44], [3.84, 3.19, 1.68], [10.4, 5.66, 1.54], [8.2, 3.27, 1.09], [5.97, 0.63, 6.21], [10.24, 3.11, 7.29]], "Ta": [[8.6, 5.35, 2.84], [0.18, 7.23, 10.47], [3.11, 10.38, 3.59], [2.56, 7.14, 4.83], [7.48, 7.24, 9.07], [7.82, 10.07, 10.0], [10.11, 7.28, 5.01], [10.67, 10.56, 9.65], [9.49, 2.28, 9.63], [8.82, 9.2, 6.97]], "W": [[5.95, 4.63, 9.98], [5.79, 5.36, 7.32], [3.24, 5.14, 2.62], [0.32, 4.59, 8.89], [9.9, 6.63, 7.73], [10.46, 7.77, 2.37], [3.55, 3.74, 6.64], [6.78, 1.82, 8.63], [2.38, 6.35, 7.89], [10.52, 2.49, 4.54], [5.03, 6.67, 0.9], [4.27, 1.2, 7.58], [0.72, 5.16, 3.57], [10.33, 10.39, 3.99], [7.77, 2.55, 3.31], [6.03, 9.72, 7.91], [0.94, 4.64, 6.2], [0.85, 8.79, 8.08], [1.24, 10.4, 1.45], [5.24, 8.34, 5.09], [7.61, 6.49, 5.81], [6.4, 6.67, 3.23], [2.19, 1.78, 5.49], [2.05, 2.39, 2.77], [7.79, 7.95, 1.21], [10.52, 0.83, 6.87], [1.53, 2.19, 8.42], [3.83, 2.82, 9.98], [4.41, 2.75, 3.95], [3.57, 8.95, 7.33], [7.9, 8.8, 4.07], [6.7, 1.72, 0.54], [6.45, 2.98, 6.08], [8.95, 5.18, 10.58], [2.64, 5.51, 10.47], [4.74, 7.06, 8.95], [6.01, 4.21, 2.16], [2.71, 8.23, 10.08], [4.02, 1.02, 1.31], [4.82, 5.35, 4.83], [9.02, 4.41, 5.47], [8.17, 0.87, 5.51], [2.94, 10.73, 9.57], [10.25, 3.4, 1.86], [5.28, 9.07, 2.09], [8.18, 4.4, 8.07], [1.38, 9.51, 5.67], [2.5, 7.77, 1.97], [5.99, 0.25, 3.82], [9.13, 0.82, 1.38]]}}, "density": {"method": "The volume that VASP's r²SCAN gave after the learned potential's quench.", "known_error": "Against 31 measured amorphous metals it was 3% high on average, and its root-mean-square error in a change was 9%.", "g_per_cm3": 15.4}, "resistivity": {"method": "Calculated by the Kubo–Greenwood formula, in r²SCAN without spin, by our plane-wave PAW DFT code, at 500 eV on a shifted 3×3×3 mesh. The formula's delta function is broadened to a half-width of 0.1 eV at 1/e of its height. The conductivity is averaged over the axes. The structure is VASP's relaxed one, with no thermal motion, so the temperature enters only by the Fermi function. Spin–orbit coupling, localisation beyond the cell, and a real sample's impurities, voids and surfaces are left out.", "known_error": "It narrowly missed our bar on 93 measured amorphous metals with under 40% of Mn, Fe and Co. It was about 10% low on average, and the root-mean-square error of the logarithm was 26% (32% among films), against 53% for one constant. By a split made afterwards, the 71 that are based on transition metals give 21% against 28%, with 83% of clearly different pairs in the right order, where our bar is 85%. All ten that measure over 300 µΩ cm came out at 0.4 to 0.7 of that. Only one of the 93 held nitrogen, and none was a boride or phosphide of an early transition metal.", "cautions": ["Some of these results are doubtful; see the notes after them."], "at_300_k_microohm_cm": 212.0, "at_other_broadenings_microohm_cm": {"0.05 eV": 253.0, "0.2 eV": 187.0, "0.4 eV": 166.0}, "notes_on_the_results": {"cautions": ["In this cell, the program found no broadening at which the conductivity is level at 300 K.", "The ten checked alloys that were calculated at over 200 µΩ cm came out at 0.5 to 1.4 of their measured values, and mostly too low."]}}, "density_of_states": {"method": "Our sums over the same levels, in r²SCAN without spin, by our plane-wave PAW DFT code, each broadened by exp(−x²/s²) with s = 0.15 eV, and counting both spins.", "known_error": "It wasn't checked against measurements. A measured Sommerfeld coefficient is larger than the bare one, by the electrons' coupling to vibrations and spins.", "at_the_fermi_level_per_ev_and_atom": 0.37}, "run_times": ["r²SCAN ground state and Kubo–Greenwood sums in our DFT code (100 atoms): 143 s on 16 vCPUs (AMD EPYC)."]}